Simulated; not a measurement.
{"formula": "GaN", "space_group": "P6_3mc", "property": "cell", "units": {"volume": "Å³ per atom", "a": "Å", "c": "Å"}, "notes": ["A calculated cell leaves out zero-point and thermal expansion, unless its method names them.", "The starting structure is a calculated one from the Materials Project, with 4 atoms in the primitive cell.", "A method without structure_from relaxed the crystal itself. Its time sums all of its runs on this crystal, with any search of magnetic orders. A method with structure_from starts from that ground state, whose runs its time leaves out, and so does one with relaxed_again_from, which then relaxes the crystal by its own method. Runs on elements and free atoms, which many crystals share, are mostly left out too. Machines differ, so like runs' times can differ severalfold. K-points are counted before symmetry."], "calculated": {"learned potentials": [{"method": "MACE-MPA-0 (a learned potential that was trained on PBE), at its own relaxed structure and not DFT's", "program": "UPET 0.3.1; MACE 0.3.16; ASE 3.30", "calculation": "a look by learned potentials", "values": {"volume": 11.68}, "vCPU_hours": 0.1, "longest_run": "The learned potentials MACE-MPA-0, PET-MAD, PET-OMat and PET-OMATPES, relaxation in each (8 atoms): 20 s on 4 vCPUs (Intel Xeon)", "time_is_shared_with": ["PET-MAD", "PET-OMATPES", "PET-OMat"]}, {"method": "PET-MAD (a learned potential that was trained on r²SCAN), at its own relaxed structure and not DFT's", "program": "UPET 0.3.1; MACE 0.3.16; ASE 3.30", "calculation": "a look by learned potentials", "values": {"volume": 11.37}, "vCPU_hours": 0.1, "longest_run": "The learned potentials MACE-MPA-0, PET-MAD, PET-OMat and PET-OMATPES, relaxation in each (8 atoms): 20 s on 4 vCPUs (Intel Xeon)", "time_is_shared_with": ["PET-OMATPES", "PET-OMat", "MACE-MPA-0"]}, {"method": "PET-OMat (a learned potential that was trained on PBE), at its own relaxed structure and not DFT's", "program": "UPET 0.3.1; MACE 0.3.16; ASE 3.30", "calculation": "a look by learned potentials", "values": {"volume": 11.76}, "vCPU_hours": 0.1, "longest_run": "The learned potentials MACE-MPA-0, PET-MAD, PET-OMat and PET-OMATPES, relaxation in each (8 atoms): 20 s on 4 vCPUs (Intel Xeon)", "time_is_shared_with": ["PET-MAD", "PET-OMATPES", "MACE-MPA-0"]}, {"method": "PET-OMATPES (a learned potential that was trained on r²SCAN), at its own relaxed structure and not DFT's", "program": "UPET 0.3.1; MACE 0.3.16; ASE 3.30", "calculation": "a look by learned potentials", "values": {"volume": 11.43}, "vCPU_hours": 0.1, "longest_run": "The learned potentials MACE-MPA-0, PET-MAD, PET-OMat and PET-OMATPES, relaxation in each (8 atoms): 20 s on 4 vCPUs (Intel Xeon)", "time_is_shared_with": ["PET-MAD", "PET-OMat", "MACE-MPA-0"]}], "the local density approximation": [{"method": "LDA", "program": "our DFT code", "values": {"volume": 11.05, "a": 3.152, "c": 5.138}, "vCPU_hours": 0.027, "longest_run": "Our DFT code, LDA relaxation (4 atoms, 320 k-points, 5 steps): 11 s on 4 vCPUs (Intel Xeon)"}], "GGAs": [{"method": "AM05", "program": "VASP 6.6.1", "values": {"volume": 11.4, "a": 3.186, "c": 5.188}}, {"method": "BLYP", "program": "our DFT code", "values": {"volume": 12.14, "a": 3.251, "c": 5.303}, "vCPU_hours": 0.024, "longest_run": "Our DFT code, BLYP relaxation (4 atoms, 245 k-points, 8 steps): 13 s on 4 vCPUs (Intel Xeon)"}, {"method": "PBE", "program": "VASP 6.6.1", "values": {"volume": 11.79, "a": 3.222, "c": 5.246}}, {"method": "PBE", "program": "our DFT code", "values": {"volume": 11.76, "a": 3.218, "c": 5.243}, "vCPU_hours": 0.014, "longest_run": "Our DFT code, PBE relaxation (4 atoms, 245 k-points, 8 steps): 5 s on 4 vCPUs (Intel Xeon)"}, {"method": "PBEsol", "program": "our DFT code", "values": {"volume": 11.37, "a": 3.183, "c": 5.185}, "vCPU_hours": 0.033, "longest_run": "Our DFT code, PBEsol relaxation (4 atoms, 245 k-points, 4 steps): 9 s on 4 vCPUs (Intel Xeon)"}, {"method": "PBEsol", "program": "VASP 6.6.1", "values": {"volume": 11.41, "a": 3.187, "c": 5.191}}, {"method": "revPBE", "program": "our DFT code", "values": {"volume": 11.96, "a": 3.237, "c": 5.271}, "vCPU_hours": 0.014, "longest_run": "Our DFT code, revPBE relaxation (4 atoms, 245 k-points, 7 steps): 5 s on 4 vCPUs (Intel Xeon)"}, {"method": "RPBE", "program": "our DFT code", "values": {"volume": 12.04, "a": 3.244, "c": 5.282}, "vCPU_hours": 0.017, "longest_run": "Our DFT code, RPBE relaxation (4 atoms, 245 k-points, 7 steps): 5 s on 4 vCPUs (Intel Xeon)"}, {"method": "PBEsol, at 300 K with vibrations, on the crystal relaxed again in that", "program": "Our DFT code; the learned potential PET-OMAD; the learned potential PET-MAD; the learned potential PET-OMat", "relaxed_again_from": "r²SCAN", "calculation": "quasi-harmonic phonons", "notes": ["Learned potentials only chose its wavevectors and screened its stability."], "values": {"volume": 11.47}, "details": {"volume": "and 11.37 without them"}, "vCPU_hours": 1.0, "longest_run": "Our DFT code, PBEsol single point (16 atoms, 140 k-points): 35 s on 4 vCPUs (Intel Xeon)"}], "GGAs with dispersion forces": [{"method": "BEEF-vdW", "program": "VASP 6.6.1", "values": {"volume": 11.9, "a": 3.23, "c": 5.266}}, {"method": "optB86b-vdW", "program": "VASP 6.6.1", "values": {"volume": 11.59, "a": 3.202, "c": 5.221}}, {"method": "optB88-vdW", "program": "VASP 6.6.1", "values": {"volume": 11.72, "a": 3.214, "c": 5.242}}, {"method": "PBE+D3", "program": "our DFT code", "values": {"volume": 11.52, "a": 3.196, "c": 5.208}, "vCPU_hours": 0.019, "longest_run": "Our DFT code, PBE+D3 single point (4 atoms, 1,008 k-points): 4 s on 4 vCPUs (Intel Xeon)"}, {"method": "rev-vdW-DF2", "program": "VASP 6.6.1", "values": {"volume": 11.62, "a": 3.205, "c": 5.227}}, {"method": "revPBE+D3", "program": "our DFT code", "values": {"volume": 11.48, "a": 3.192, "c": 5.203}, "vCPU_hours": 0.016, "longest_run": "Our DFT code, revPBE+D3 relaxation (4 atoms, 245 k-points, 4 steps): 4 s on 4 vCPUs (Intel Xeon)"}, {"method": "rVV10", "program": "VASP 6.6.1", "values": {"volume": 11.97, "a": 3.236, "c": 5.28}}, {"method": "vdW-DF-cx", "program": "VASP 6.6.1", "values": {"volume": 11.49, "a": 3.193, "c": 5.205}}, {"method": "vdW-DF2", "program": "VASP 6.6.1", "values": {"volume": 12.47, "a": 3.279, "c": 5.359}}, {"method": "vdW-DF3-opt2", "program": "VASP 6.6.1", "values": {"volume": 11.58, "a": 3.201, "c": 5.22}}], "meta-GGAs": [{"method": "LAK", "program": "VASP 6.6.1", "values": {"volume": 11.76, "a": 3.22, "c": 5.238}}, {"method": "MS2", "program": "VASP 6.6.1", "values": {"volume": 11.45, "a": 3.191, "c": 5.195}}, {"method": "OFR2", "program": "VASP 6.6.1", "values": {"volume": 11.46, "a": 3.19, "c": 5.201}}, {"method": "revTPSS", "program": "VASP 6.6.1", "values": {"volume": 11.6, "a": 3.205, "c": 5.216}}, {"method": "r²SCAN", "program": "our DFT code", "values": {"volume": 11.37, "a": 3.183, "c": 5.183}, "vCPU_hours": 0.066, "longest_run": "Our DFT code, r²SCAN single point (4 atoms, 245 k-points, spin-polarised): 16 s on 4 vCPUs (Intel Xeon)"}, {"method": "r²SCAN", "program": "VASP 6.6.1", "values": {"volume": 11.42, "a": 3.188, "c": 5.192}}, {"method": "r²SCAN", "program": "ABINIT 10.8.3", "values": {"volume": 11.36, "a": 3.182, "c": 5.183}}, {"method": "r²SCAN+D3", "program": "our DFT code", "values": {"volume": 11.27, "a": 3.174, "c": 5.168}, "vCPU_hours": 0.024, "longest_run": "Our DFT code, r²SCAN+D3 relaxation (4 atoms, 245 k-points, 5 steps): 7 s on 4 vCPUs (Intel Xeon)"}, {"method": "r²SCAN+D4", "program": "our DFT code", "values": {"volume": 11.26, "a": 3.173, "c": 5.166}, "vCPU_hours": 0.033, "longest_run": "Our DFT code, r²SCAN+D4 single point (4 atoms, 1,008 k-points): 9 s on 4 vCPUs (Intel Xeon)"}, {"method": "r²SCAN+rVV10", "program": "our DFT code", "values": {"volume": 11.3, "a": 3.176, "c": 5.173}, "vCPU_hours": 0.047, "longest_run": "Our DFT code, r²SCAN+rVV10 single point (4 atoms, 245 k-points, spin-polarised): 19 s on 4 vCPUs (Intel Xeon)"}, {"method": "r²SCAN-L", "program": "VASP 6.6.1", "values": {"volume": 11.55, "a": 3.199, "c": 5.214}}, {"method": "SCAN", "program": "VASP 6.6.1", "values": {"volume": 11.38, "a": 3.184, "c": 5.183}}, {"method": "r²SCAN, at 300 K with vibrations", "program": "Our DFT code; the learned potential PET-OMAD; the learned potential PET-MAD; the learned potential PET-OMat", "structure_from": "r²SCAN", "calculation": "quasi-harmonic phonons", "notes": ["Learned potentials only chose its wavevectors and screened its stability."], "values": {"volume": 11.47}, "details": {"volume": "and 11.37 without them"}, "vCPU_hours": 2.1, "longest_run": "Our DFT code, r²SCAN single point (16 atoms, 140 k-points): 32 s on 16 vCPUs (Intel Xeon)"}], "hybrid functionals": [{"method": "B3LYP", "program": "our DFT code", "values": {"volume": 11.68, "a": 3.211, "c": 5.23}, "vCPU_hours": 0.34, "longest_run": "Our DFT code, B3LYP relaxation (4 atoms, 144 k-points, 5 steps): 58 s on 16 vCPUs (Intel Xeon)"}, {"method": "HSE06", "program": "our DFT code", "values": {"volume": 11.37, "a": 3.185, "c": 5.177}, "vCPU_hours": 0.15, "longest_run": "Our DFT code, r²SCAN single point (4 atoms, 245 k-points, spin-polarised): 16 s on 4 vCPUs (Intel Xeon)"}, {"method": "HSE06", "program": "VASP 6.6.1", "values": {"volume": 11.41, "a": 3.189, "c": 5.183}}, {"method": "HSE06+D3", "program": "our DFT code", "values": {"volume": 11.12, "a": 3.161, "c": 5.14}, "vCPU_hours": 0.22, "longest_run": "Our DFT code, HSE06+D3 relaxation (4 atoms, 144 k-points, 4 steps): 23 s on 16 vCPUs (Intel Xeon)"}, {"method": "HSEsol", "program": "our DFT code", "values": {"volume": 11.12, "a": 3.161, "c": 5.142}, "vCPU_hours": 0.29, "longest_run": "Our DFT code, HSEsol relaxation (4 atoms, 144 k-points, 4 steps): 47 s on 16 vCPUs (Intel Xeon)"}, {"method": "PBE0", "program": "our DFT code", "values": {"volume": 11.36, "a": 3.184, "c": 5.176}, "vCPU_hours": 0.18, "longest_run": "Our DFT code, PBE0 relaxation (4 atoms, 144 k-points, 3 steps): 22 s on 16 vCPUs (Intel Xeon)"}, {"method": "r²SCAN0", "program": "our DFT code", "values": {"volume": 11.17, "a": 3.166, "c": 5.147}, "vCPU_hours": 0.32, "longest_run": "Our DFT code, r²SCAN0 single point (4 atoms, 245 k-points): 35 s on 16 vCPUs (Intel Xeon)"}, {"method": "r²SCANh", "program": "our DFT code", "values": {"volume": 11.28, "a": 3.176, "c": 5.168}, "vCPU_hours": 0.21, "longest_run": "Our DFT code, r²SCANh relaxation (4 atoms, 144 k-points, 4 steps): 28 s on 16 vCPUs (Intel Xeon)"}], "quantum Monte Carlo and coupled clusters": [{"method": "AFQMC", "program": "Our DFT code; VASP 6.6.1", "structure_from": "r²SCAN", "calculation": "AFQMC on the volume", "qualified_as": {"volume": "in a supercell of 12 atoms, carried to the infinite crystal by the RPA"}, "uncertainty_of_the_calculation": {"volume": 0.12}, "values": {"volume": 11.44}, "notes_on_the_results": {"notes": ["Our DFT code calculated the energy by auxiliary-field quantum Monte Carlo (AFQMC) at 10.29, 11.37 and 12.57 Å³ per atom, in a supercell of 12 atoms at one k-point, with a basis made from PBEsol's orbitals. VASP carried it to the infinite crystal by the random-phase approximation (RPA) on Hartree–Fock orbitals. The cell's shape changes as it does under a slight pressure in r²SCAN."]}}]}}